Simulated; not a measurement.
{"material": "amorphous Si₀.₈Zr₀.₂O₂ on GaN", "family": "amorphous insulators on GaN and silicon carbide", "design": {"channel": "GaN", "host": "Si", "guest": "Zr", "share": 0.2, "nitrogen": 0}, "what": "one periodic stack of amorphous Si₀.₈Zr₀.₂O₂ and GaN(0001), with two interfaces", "formula": "Ga120Zr8H18N120O89Si32", "method": "Quenched from the melt with the learned potential PET-MAD, and partly relaxed in r²SCAN with the channel's inner planes held. The barriers use this stack's line-up, HSE06 edges for the channel, and dielectric-dependent PBE0 edges for the vibrating glass. The channel is two mirrored halves, whose backs are capped with hydrogen and face each other across a gap.", "check_against_measurements": {"summary": "Barriers for holes were compared with 18 photoemission values from three groups, mostly of simple oxides on GaN. A change of insulator within one group's values was 0.63 eV off, against 1.03 eV for predicting no change, but among the metal oxides alone it was hardly better than predicting no change. Barriers for electrons failed the same check (1.6 eV off, no better than no change), and oxynitrides, the interface's own dipole and the other properties are unchecked.", "properties": {"barrier for holes": {"bar": "missed, with an error in a change of 0.63 eV, where 0.5 was allowed and predicting no change gives 1.03", "least_change_taken_as_resolved": "0.65 eV"}}, "failed": {"barrier for electrons": "an error in a change of 1.63 eV, against a bar of 0.50 and 1.60 for predicting no change"}}, "known_limit": "Against 12 measured cases on GaN and SiC, ten of this method's conduction edges were within about 0.8 eV, as often high as low. MgO's was about 3 eV too low, and that of an oxide of Al and Ti 1.5 eV too high. So a change in the barrier for electrons between insulators was no better than predicting none.", "caveats": ["By our own rule, a cell is partly crystallised if its cations' strongest Bragg peak is over half a perfect crystal's. Glassy ones have 0.15 to 0.4 of it, and some lie between.", "The hybrid's gaps of these glasses can miss those of real films by about 2 eV either way. Silica's is 9.9 eV against a measured 8.9 (Afanas'ev and Stesmans, 2000), and MgO's barriers on GaN are 2.3 eV for holes and 0.1 for electrons, against a measured 1.2 and 2.8 (Supardan and colleagues, 2019)."], "against_photoemission": "This very pair wasn't compared. In the check's SiO₂ on GaN, the barrier for holes is within 0.1 eV of the median of 2 series of measurements (whose values span 1.2 eV). This design may miss by another amount.", "quench_ps": 13.8, "partly_crystallised": false, "strongest_bragg_peak_of_the_cations": 0.184, "barriers_ev": {"electrons": 3.404, "holes": 2.424}, "r2scan_gap_at_one_k_point_ev": 2.38, "largest_force_left_ev_angstrom": 0.078, "structure_from_learned_potential": {"lattice_angstrom": [[9.567, 5.524, 0.0], [-9.567, 5.524, 0.0], [0.0, 0.0, 46.85]], "sites_fractional": [["Ga", 0.9953, 0.4925, 0.599], ["Ga", 0.1657, 0.8315, 0.5985], ["Ga", 0.9956, 0.9983, 0.5994], ["Ga", 0.1701, 0.3317, 0.5992], ["Ga", 0.3284, 0.6593, 0.5995], ["Ga", 0.3154, 0.1547, 0.5984], ["Ga", 0.5015, 0.5022, 0.5981], ["Ga", 0.6659, 0.8362, 0.5984], ["Ga", 0.4956, 0.9979, 0.5991], ["Ga", 0.6593, 0.3302, 0.5972], ["Ga", 0.8431, 0.669, 0.5986], ["Ga", 0.8355, 0.165, 0.5977], ["N", 0.1619, 0.6624, 0.5859], ["N", 0.3312, 0.9967, 0.5849], ["N", 0.1571, 0.1625, 0.5834], ["N", 0.3364, 0.4992, 0.5845], ["N", 0.494, 0.8304, 0.5861], ["N", 0.4895, 0.3271, 0.5862], ["N", 0.672, 0.6678, 0.5861], ["N", 0.8305, 0.9984, 0.5837], ["N", 0.6631, 0.1647, 0.5857], ["N", 0.8278, 0.4945, 0.5851], ["N", 0.0041, 0.8368, 0.5845], ["N", 0.003, 0.3303, 0.5846], ["Ga", 0.166, 0.666, 0.5439], ["Ga", 0.333, 0.9995, 0.5434], ["Ga", 0.1646, 0.1661, 0.543], ["Ga", 0.3333, 0.4995, 0.5433], ["Ga", 0.4991, 0.8328, 0.5439], ["Ga", 0.4978, 0.3323, 0.5437], ["Ga", 0.668, 0.6672, 0.5438], ["Ga", 0.8337, 0.9999, 0.5431], ["Ga", 0.6663, 0.166, 0.5435], ["Ga", 0.8331, 0.4995, 0.5434], ["Ga", 0.001, 0.8348, 0.5433], ["Ga", 0.001, 0.3327, 0.5435], ["N", 0.0, 0.5, 0.5298], ["N", 0.1667, 0.8333, 0.5298], ["N", 0.0, 0.0, 0.5298], ["N", 0.1667, 0.3333, 0.5298], ["N", 0.3333, 0.6667, 0.5298], ["N", 0.3333, 0.1667, 0.5298], ["N", 0.5, 0.5, 0.5298], ["N", 0.6667, 0.8333, 0.5298], ["N", 0.5, 0.0, 0.5298], ["N", 0.6667, 0.3333, 0.5298], ["N", 0.8333, 0.6667, 0.5298], ["N", 0.8333, 0.1667, 0.5298], ["Ga", 0.0, 0.5, 0.488], ["Ga", 0.1667, 0.8333, 0.488], ["Ga", 0.0, 0.0, 0.488], ["Ga", 0.1667, 0.3333, 0.488], ["Ga", 0.3333, 0.6667, 0.488], ["Ga", 0.3333, 0.1667, 0.488], ["Ga", 0.5, 0.5, 0.488], ["Ga", 0.6667, 0.8333, 0.488], ["Ga", 0.5, 0.0, 0.488], ["Ga", 0.6667, 0.3333, 0.488], ["Ga", 0.8333, 0.6667, 0.488], ["Ga", 0.8333, 0.1667, 0.488], ["N", 0.1667, 0.6667, 0.4743], ["N", 0.3333, 1.0, 0.4743], ["N", 0.1667, 0.1667, 0.4743], ["N", 0.3333, 0.5, 0.4743], ["N", 0.5, 0.8333, 0.4743], ["N", 0.5, 0.3333, 0.4743], ["N", 0.6667, 0.6667, 0.4743], ["N", 0.8333, 1.0, 0.4743], ["N", 0.6667, 0.1667, 0.4743], ["N", 0.8333, 0.5, 0.4743], ["N", 0.0, 0.8333, 0.4743], ["N", 1.0, 0.3333, 0.4743], ["Ga", 0.1667, 0.6667, 0.4326], ["Ga", 0.3333, 1.0, 0.4326], ["Ga", 0.1667, 0.1667, 0.4326], ["Ga", 0.3333, 0.5, 0.4326], ["Ga", 0.5, 0.8333, 0.4326], ["Ga", 0.5, 0.3333, 0.4326], ["Ga", 0.6667, 0.6667, 0.4326], ["Ga", 0.8333, 1.0, 0.4326], ["Ga", 0.6667, 0.1667, 0.4326], ["Ga", 0.8333, 0.5, 0.4326], ["Ga", 0.0, 0.8333, 0.4326], ["Ga", 1.0, 0.3333, 0.4326], ["N", 0.0, 0.5, 0.4189], ["N", 0.1667, 0.8333, 0.4189], ["N", 0.0, 0.0, 0.4189], ["N", 0.1667, 0.3333, 0.4189], ["N", 0.3333, 0.6667, 0.4189], ["N", 0.3333, 0.1667, 0.4189], ["N", 0.5, 0.5, 0.4189], ["N", 0.6667, 0.8333, 0.4189], ["N", 0.5, 0.0, 0.4189], ["N", 0.6667, 0.3333, 0.4189], ["N", 0.8333, 0.6667, 0.4189], ["N", 0.8333, 0.1667, 0.4189], ["Ga", 0.0, 0.5, 0.3771], ["Ga", 0.1667, 0.8333, 0.3771], ["Ga", 0.0, 0.0, 0.3771], ["Ga", 0.1667, 0.3333, 0.3771], ["Ga", 0.3333, 0.6667, 0.3771], ["Ga", 0.3333, 0.1667, 0.3771], ["Ga", 0.5, 0.5, 0.3771], ["Ga", 0.6667, 0.8333, 0.3771], ["Ga", 0.5, 0.0, 0.3771], ["Ga", 0.6667, 0.3333, 0.3771], ["Ga", 0.8333, 0.6667, 0.3771], ["Ga", 0.8333, 0.1667, 0.3771], ["N", 0.1667, 0.6667, 0.3635], ["N", 0.3333, 1.0, 0.3635], ["N", 0.1667, 0.1667, 0.3635], ["N", 0.3333, 0.5, 0.3635], ["N", 0.5, 0.8333, 0.3635], ["N", 0.5, 0.3333, 0.3635], ["N", 0.6667, 0.6667, 0.3635], ["N", 0.8333, 1.0, 0.3635], ["N", 0.6667, 0.1667, 0.3635], ["N", 0.8333, 0.5, 0.3635], ["N", 0.0, 0.8333, 0.3635], ["N", 1.0, 0.3333, 0.3635], ["H", 0.3333, 1.0, 0.3417], ["H", 0.1667, 0.1667, 0.3417], ["H", 0.3333, 0.5, 0.3417], ["H", 0.5, 0.8333, 0.3417], ["H", 0.6667, 0.6667, 0.3417], ["H", 0.6667, 0.1667, 0.3417], ["H", 0.8333, 0.5, 0.3417], ["H", 0.0, 0.8333, 0.3417], ["H", 1.0, 0.3333, 0.3417], ["Ga", 0.0211, 0.5101, 0.999], ["Ga", 0.1512, 0.8229, 0.9976], ["Ga", 0.9939, 0.0095, 0.9996], ["Ga", 0.1643, 0.3479, 0.0006], ["Ga", 0.3171, 0.6473, 0.0012], ["Ga", 0.3277, 0.1704, 0.0018], ["Ga", 0.5046, 0.498, 0.0078], ["Ga", 0.6668, 0.831, 0.0021], ["Ga", 0.4973, 0.9913, 0.9978], ["Ga", 0.6728, 0.334, 0.9996], ["Ga", 0.828, 0.6605, 0.9964], ["Ga", 0.8305, 0.1713, 0.9999], ["N", 0.1733, 0.6779, 0.0166], ["N", 0.3269, 0.9961, 0.0099], ["N", 0.1615, 0.1733, 0.0139], ["N", 0.3409, 0.4967, 0.0162], ["N", 0.4918, 0.8216, 0.0121], ["N", 0.5062, 0.3311, 0.014], ["N", 0.6694, 0.6641, 0.0152], ["N", 0.8265, 0.0044, 0.015], ["N", 0.6575, 0.1623, 0.0129], ["N", 0.8379, 0.4992, 0.0119], ["N", 0.9911, 0.8351, 0.0108], ["N", 0.9927, 0.3315, 0.0153], ["Ga", 0.1669, 0.6678, 0.0565], ["Ga", 0.332, 0.9975, 0.0539], ["Ga", 0.1649, 0.1676, 0.0553], ["Ga", 0.3328, 0.4996, 0.0572], ["Ga", 0.4983, 0.8315, 0.0547], ["Ga", 0.5015, 0.3317, 0.0564], ["Ga", 0.6692, 0.6679, 0.0565], ["Ga", 0.8333, 0.0019, 0.0558], ["Ga", 0.6658, 0.166, 0.0549], ["Ga", 0.8348, 0.5003, 0.0541], ["Ga", 0.9987, 0.8332, 0.0539], ["Ga", 0.9987, 0.3332, 0.0558], ["N", 0.0, 0.5, 0.0691], ["N", 0.1667, 0.8333, 0.0691], ["N", 0.0, 0.0, 0.0691], ["N", 0.1667, 0.3333, 0.0691], ["N", 0.3333, 0.6667, 0.0691], ["N", 0.3333, 0.1667, 0.0691], ["N", 0.5, 0.5, 0.0691], ["N", 0.6667, 0.8333, 0.0691], ["N", 0.5, 0.0, 0.0691], ["N", 0.6667, 0.3333, 0.0691], ["N", 0.8333, 0.6667, 0.0691], ["N", 0.8333, 0.1667, 0.0691], ["Ga", 0.0, 0.5, 0.1109], ["Ga", 0.1667, 0.8333, 0.1109], ["Ga", 0.0, 0.0, 0.1109], ["Ga", 0.1667, 0.3333, 0.1109], ["Ga", 0.3333, 0.6667, 0.1109], ["Ga", 0.3333, 0.1667, 0.1109], ["Ga", 0.5, 0.5, 0.1109], ["Ga", 0.6667, 0.8333, 0.1109], ["Ga", 0.5, 0.0, 0.1109], ["Ga", 0.6667, 0.3333, 0.1109], ["Ga", 0.8333, 0.6667, 0.1109], ["Ga", 0.8333, 0.1667, 0.1109], ["N", 0.1667, 0.6667, 0.1245], ["N", 0.3333, 1.0, 0.1245], ["N", 0.1667, 0.1667, 0.1245], ["N", 0.3333, 0.5, 0.1245], ["N", 0.5, 0.8333, 0.1245], ["N", 0.5, 0.3333, 0.1245], ["N", 0.6667, 0.6667, 0.1245], ["N", 0.8333, 1.0, 0.1245], ["N", 0.6667, 0.1667, 0.1245], ["N", 0.8333, 0.5, 0.1245], ["N", 0.0, 0.8333, 0.1245], ["N", 1.0, 0.3333, 0.1245], ["Ga", 0.1667, 0.6667, 0.1663], ["Ga", 0.3333, 1.0, 0.1663], ["Ga", 0.1667, 0.1667, 0.1663], ["Ga", 0.3333, 0.5, 0.1663], ["Ga", 0.5, 0.8333, 0.1663], ["Ga", 0.5, 0.3333, 0.1663], ["Ga", 0.6667, 0.6667, 0.1663], ["Ga", 0.8333, 1.0, 0.1663], ["Ga", 0.6667, 0.1667, 0.1663], ["Ga", 0.8333, 0.5, 0.1663], ["Ga", 0.0, 0.8333, 0.1663], ["Ga", 1.0, 0.3333, 0.1663], ["N", 0.0, 0.5, 0.18], ["N", 0.1667, 0.8333, 0.18], ["N", 0.0, 0.0, 0.18], ["N", 0.1667, 0.3333, 0.18], ["N", 0.3333, 0.6667, 0.18], ["N", 0.3333, 0.1667, 0.18], ["N", 0.5, 0.5, 0.18], ["N", 0.6667, 0.8333, 0.18], ["N", 0.5, 0.0, 0.18], ["N", 0.6667, 0.3333, 0.18], ["N", 0.8333, 0.6667, 0.18], ["N", 0.8333, 0.1667, 0.18], ["Ga", 0.0, 0.5, 0.2217], ["Ga", 0.1667, 0.8333, 0.2217], ["Ga", 0.0, 0.0, 0.2217], ["Ga", 0.1667, 0.3333, 0.2217], ["Ga", 0.3333, 0.6667, 0.2217], ["Ga", 0.3333, 0.1667, 0.2217], ["Ga", 0.5, 0.5, 0.2217], ["Ga", 0.6667, 0.8333, 0.2217], ["Ga", 0.5, 0.0, 0.2217], ["Ga", 0.6667, 0.3333, 0.2217], ["Ga", 0.8333, 0.6667, 0.2217], ["Ga", 0.8333, 0.1667, 0.2217], ["N", 0.1667, 0.6667, 0.2354], ["N", 0.3333, 1.0, 0.2354], ["N", 0.1667, 0.1667, 0.2354], ["N", 0.3333, 0.5, 0.2354], ["N", 0.5, 0.8333, 0.2354], ["N", 0.5, 0.3333, 0.2354], ["N", 0.6667, 0.6667, 0.2354], ["N", 0.8333, 1.0, 0.2354], ["N", 0.6667, 0.1667, 0.2354], ["N", 0.8333, 0.5, 0.2354], ["N", 0.0, 0.8333, 0.2354], ["N", 1.0, 0.3333, 0.2354], ["H", 0.3333, 1.0, 0.2572], ["H", 0.1667, 0.1667, 0.2572], ["H", 0.3333, 0.5, 0.2572], ["H", 0.5, 0.8333, 0.2572], ["H", 0.6667, 0.6667, 0.2572], ["H", 0.6667, 0.1667, 0.2572], ["H", 0.8333, 0.5, 0.2572], ["H", 0.0, 0.8333, 0.2572], ["H", 1.0, 0.3333, 0.2572], ["O", 0.336, 0.6662, 0.8259], ["O", 0.7764, 0.7303, 0.6649], ["Si", 0.8029, 0.8848, 0.655], ["O", 0.8576, 0.9691, 0.8329], ["Si", 0.0569, 0.6239, 0.9377], ["Si", 0.0679, 0.3415, 0.8378], ["O", 0.7445, 0.9894, 0.9279], ["O", 0.0209, 0.3531, 0.7512], ["O", 0.148, 0.9913, 0.7305], ["O", 0.1063, 0.4272, 0.6833], ["Si", 0.9822, 0.4464, 0.6686], ["Si", 0.3355, 0.6572, 0.9156], ["O", 0.6386, 0.0499, 0.6921], ["Si", 0.0446, 0.8707, 0.922], ["Zr", 0.1117, 0.287, 0.7154], ["O", 0.9113, 0.7262, 0.8697], ["Si", 0.2634, 0.7528, 0.7499], ["O", 0.0399, 0.6593, 0.9707], ["O", 0.9026, 0.2331, 0.8416], ["Si", 0.8048, 0.3157, 0.939], ["O", 0.1816, 0.7783, 0.724], ["O", 0.0475, 0.6123, 0.675], ["Si", 0.0377, 0.7346, 0.6583], ["O", 0.4026, 0.2684, 0.8522], ["O", 0.7614, 0.6116, 0.9594], ["Zr", 0.7864, 0.4806, 0.8112], ["O", 0.1122, 0.0346, 0.7845], ["O", 0.1377, 0.1775, 0.6838], ["O", 0.7377, 0.5121, 0.9042], ["Si", 0.0528, 0.4588, 0.7777], ["Si", 0.5445, 0.3736, 0.6569], ["O", 0.552, 0.1457, 0.8645], ["O", 0.6554, 0.2848, 0.8177], ["Zr", 0.2951, 0.1251, 0.9325], ["O", 0.5719, 0.7098, 0.7987], ["O", 0.2182, 0.6752, 0.9319], ["O", 0.8955, 0.4289, 0.7847], ["Si", 0.3912, 0.4288, 0.9103], ["O", 0.4156, 0.477, 0.8253], ["O", 0.1025, 0.4071, 0.8059], ["O", 0.8625, 0.4893, 0.8526], ["Si", 0.5772, 0.926, 0.9324], ["O", 0.632, 0.4752, 0.6833], ["Si", 0.2286, 0.205, 0.6552], ["O", 0.8589, 0.1133, 0.791], ["O", 0.1305, 0.4757, 0.8588], ["O", 0.704, 0.9751, 0.7402], ["O", 0.3505, 0.8941, 0.7677], ["O", 0.8073, 0.9486, 0.6861], ["O", 0.2176, 0.3213, 0.6361], ["O", 0.8099, 0.8049, 0.7725], ["O", 0.7201, 0.8223, 0.9664], ["O", 0.6048, 0.1358, 0.766], ["O", 0.93, 0.6732, 0.6327], ["Zr", 0.2088, 0.1346, 0.8632], ["Si", 0.8154, 0.0848, 0.8247], ["Si", 0.5762, 0.1331, 0.8976], ["O", 0.3911, 0.2722, 0.6671], ["O", 0.3094, 0.9941, 0.6866], ["O", 0.734, 0.2375, 0.9094], ["Zr", 0.9427, 0.9026, 0.8034], ["O", 0.9438, 0.963, 0.6369], ["Si", 0.5752, 0.1312, 0.831], ["O", 0.3743, 0.713, 0.7359], ["O", 0.8014, 0.1349, 0.636], ["O", 0.1959, 0.2325, 0.7465], ["O", 0.6223, 0.308, 0.6386], ["O", 0.534, 0.9847, 0.9599], ["Si", 0.1718, 0.9018, 0.7071], ["O", 0.1511, 0.6238, 0.7697], ["O", 0.8971, 0.8653, 0.9238], ["Si", 0.7937, 0.5591, 0.8717], ["O", 0.109, 0.9446, 0.842], ["O", 0.3028, 0.6083, 0.6366], ["O", 0.5533, 0.5088, 0.6381], ["O", 0.8348, 0.2359, 0.9634], ["Si", 0.2098, 0.103, 0.7567], ["O", 0.4606, 0.4994, 0.8804], ["Zr", 0.3148, 0.6065, 0.6773], ["O", 0.1355, 0.244, 0.8466], ["Zr", 0.7974, 0.1703, 0.7573], ["O", 0.8309, 0.3445, 0.6823], ["O", 0.6773, 0.5419, 0.7868], ["O", 0.6621, 0.8431, 0.6369], ["Zr", 0.6923, 0.1783, 0.66], ["O", 0.5323, 0.9735, 0.9035], ["O", 0.9712, 0.0559, 0.9627], ["Si", 0.4849, 0.4378, 0.8509], ["O", 0.0215, 0.7173, 0.9166], ["O", 0.2276, 0.0883, 0.6335], ["O", 0.892, 0.1721, 0.7161], ["O", 0.1502, 0.9341, 0.9501], ["O", 0.5144, 0.452, 0.9328], ["O", 0.4698, 0.1637, 0.9155], ["Si", 0.6568, 0.6679, 0.775], ["O", 0.5089, 0.6394, 0.6822], ["Si", 0.4112, 0.5987, 0.8069], ["Si", 0.3446, 0.9168, 0.6611], ["O", 0.3039, 0.4993, 0.9211], ["O", 0.1529, 0.727, 0.8504], ["O", 0.6541, 0.0402, 0.8289], ["O", 0.9501, 0.7211, 0.8154], ["O", 0.3368, 0.5326, 0.7762], ["O", 0.4849, 0.7559, 0.9307], ["O", 0.3638, 0.8017, 0.6774], ["O", 0.9638, 0.4248, 0.6349], ["O", 0.6875, 0.358, 0.9532], ["Si", 0.4439, 0.0573, 0.777], ["O", 0.1765, 0.4984, 0.9773], ["O", 0.5623, 0.6245, 0.7457], ["O", 0.6567, 0.5184, 0.8497], ["O", 0.9471, 0.4612, 0.9316], ["O", 0.2791, 0.2626, 0.9044], ["O", 0.3321, 0.2355, 0.966], ["Si", 0.7525, 0.0208, 0.7078], ["O", 0.1958, 0.8289, 0.6406], ["O", 0.4342, 0.0492, 0.812], ["O", 0.1451, 0.9942, 0.899], ["O", 0.3674, 0.1388, 0.7643], ["O", 0.0442, 0.8352, 0.684], ["O", 0.3057, 0.4759, 0.7184], ["Si", 0.3986, 0.5818, 0.7438], ["Si", 0.2376, 0.6417, 0.8538], ["Si", 0.8357, 0.9368, 0.9455], ["O", 0.4752, 0.0161, 0.64], ["Si", 0.6224, 0.6081, 0.67], ["O", 0.3334, 0.6934, 0.8822], ["Si", 0.6767, 0.492, 0.9369], ["Si", 0.0369, 0.7737, 0.8458]]}, "structure_after_r2scan": {"lattice_angstrom": [[9.567, 5.524, 0.0], [-9.567, 5.524, 0.0], [0.0, 0.0, 46.85]], "sites_fractional": [["Ga", 0.0009, 0.4959, 0.5991], ["Ga", 0.1672, 0.8324, 0.5988], ["Ga", 0.9983, 0.0016, 0.5984], ["Ga", 0.1724, 0.3342, 0.5997], ["Ga", 0.333, 0.6623, 0.6001], ["Ga", 0.3199, 0.1581, 0.5987], ["Ga", 0.5033, 0.505, 0.5985], ["Ga", 0.6689, 0.8392, 0.5987], ["Ga", 0.4981, 0.0002, 0.5989], ["Ga", 0.6618, 0.3319, 0.5972], ["Ga", 0.8469, 0.6713, 0.5987], ["Ga", 0.8378, 0.1672, 0.5969], ["N", 0.1671, 0.6659, 0.586], ["N", 0.3329, 0.9984, 0.5851], ["N", 0.1614, 0.1655, 0.5837], ["N", 0.338, 0.5015, 0.5846], ["N", 0.498, 0.8335, 0.5861], ["N", 0.4932, 0.3308, 0.5864], ["N", 0.6747, 0.6704, 0.5865], ["N", 0.8325, 0.0004, 0.5834], ["N", 0.6648, 0.1666, 0.5854], ["N", 0.8318, 0.4961, 0.5856], ["N", 0.0065, 0.8392, 0.5843], ["N", 0.0054, 0.3325, 0.5844], ["Ga", 0.167, 0.6666, 0.544], ["Ga", 0.333, 0.9996, 0.5435], ["Ga", 0.1652, 0.1667, 0.5432], ["Ga", 0.3333, 0.4998, 0.5435], ["Ga", 0.4994, 0.8331, 0.544], ["Ga", 0.498, 0.3328, 0.5438], ["Ga", 0.6683, 0.6677, 0.544], ["Ga", 0.8337, 0.0, 0.5428], ["Ga", 0.6663, 0.1661, 0.5434], ["Ga", 0.8337, 0.4997, 0.5436], ["Ga", 0.0014, 0.835, 0.5432], ["Ga", 0.0016, 0.3331, 0.5434], ["N", 0.0, 0.5, 0.5298], ["N", 0.1667, 0.8333, 0.5298], ["N", 0.0, 0.0, 0.5298], ["N", 0.1667, 0.3333, 0.5298], ["N", 0.3333, 0.6667, 0.5298], ["N", 0.3333, 0.1667, 0.5298], ["N", 0.5, 0.5, 0.5298], ["N", 0.6667, 0.8333, 0.5298], ["N", 0.5, 0.0, 0.5298], ["N", 0.6667, 0.3333, 0.5298], ["N", 0.8333, 0.6667, 0.5298], ["N", 0.8333, 0.1667, 0.5298], ["Ga", 0.0, 0.5, 0.488], ["Ga", 0.1667, 0.8333, 0.488], ["Ga", 0.0, 0.0, 0.488], ["Ga", 0.1667, 0.3333, 0.488], ["Ga", 0.3333, 0.6667, 0.488], ["Ga", 0.3333, 0.1667, 0.488], ["Ga", 0.5, 0.5, 0.488], ["Ga", 0.6667, 0.8333, 0.488], ["Ga", 0.5, 0.0, 0.488], ["Ga", 0.6667, 0.3333, 0.488], ["Ga", 0.8333, 0.6667, 0.488], ["Ga", 0.8333, 0.1667, 0.488], ["N", 0.1667, 0.6667, 0.4743], ["N", 0.3333, 1.0, 0.4743], ["N", 0.1667, 0.1667, 0.4743], ["N", 0.3333, 0.5, 0.4743], ["N", 0.5, 0.8333, 0.4743], ["N", 0.5, 0.3333, 0.4743], ["N", 0.6667, 0.6667, 0.4743], ["N", 0.8333, 1.0, 0.4743], ["N", 0.6667, 0.1667, 0.4743], ["N", 0.8333, 0.5, 0.4743], ["N", 0.0, 0.8333, 0.4743], ["N", 1.0, 0.3333, 0.4743], ["Ga", 0.1667, 0.6667, 0.4326], ["Ga", 0.3333, 1.0, 0.4326], ["Ga", 0.1667, 0.1667, 0.4326], ["Ga", 0.3333, 0.5, 0.4326], ["Ga", 0.5, 0.8333, 0.4326], ["Ga", 0.5, 0.3333, 0.4326], ["Ga", 0.6667, 0.6667, 0.4326], ["Ga", 0.8333, 1.0, 0.4326], ["Ga", 0.6667, 0.1667, 0.4326], ["Ga", 0.8333, 0.5, 0.4326], ["Ga", 0.0, 0.8333, 0.4326], ["Ga", 1.0, 0.3333, 0.4326], ["N", 0.0, 0.5, 0.4189], ["N", 0.1667, 0.8333, 0.4189], ["N", 0.0, 0.0, 0.4189], ["N", 0.1667, 0.3333, 0.4189], ["N", 0.3333, 0.6667, 0.4189], ["N", 0.3333, 0.1667, 0.4189], ["N", 0.5, 0.5, 0.4189], ["N", 0.6667, 0.8333, 0.4189], ["N", 0.5, 0.0, 0.4189], ["N", 0.6667, 0.3333, 0.4189], ["N", 0.8333, 0.6667, 0.4189], ["N", 0.8333, 0.1667, 0.4189], ["Ga", 0.0, 0.5, 0.3771], ["Ga", 0.1667, 0.8333, 0.3771], ["Ga", 0.0, 0.0, 0.3771], ["Ga", 0.1667, 0.3333, 0.3771], ["Ga", 0.3333, 0.6667, 0.3771], ["Ga", 0.3333, 0.1667, 0.3771], ["Ga", 0.5, 0.5, 0.3771], ["Ga", 0.6667, 0.8333, 0.3771], ["Ga", 0.5, 0.0, 0.3771], ["Ga", 0.6667, 0.3333, 0.3771], ["Ga", 0.8333, 0.6667, 0.3771], ["Ga", 0.8333, 0.1667, 0.3771], ["N", 0.1667, 0.6667, 0.3635], ["N", 0.3333, 1.0, 0.3635], ["N", 0.1667, 0.1667, 0.3635], ["N", 0.3333, 0.5, 0.3635], ["N", 0.5, 0.8333, 0.3635], ["N", 0.5, 0.3333, 0.3635], ["N", 0.6667, 0.6667, 0.3635], ["N", 0.8333, 1.0, 0.3635], ["N", 0.6667, 0.1667, 0.3635], ["N", 0.8333, 0.5, 0.3635], ["N", 0.0, 0.8333, 0.3635], ["N", 1.0, 0.3333, 0.3635], ["H", 0.3333, 1.0, 0.3417], ["H", 0.1667, 0.1667, 0.3417], ["H", 0.3333, 0.5, 0.3417], ["H", 0.5, 0.8333, 0.3417], ["H", 0.6667, 0.6667, 0.3417], ["H", 0.6667, 0.1667, 0.3417], ["H", 0.8333, 0.5, 0.3417], ["H", 0.0, 0.8333, 0.3417], ["H", 1.0, 0.3333, 0.3417], ["Ga", 0.0242, 0.5129, 0.9987], ["Ga", 0.1546, 0.8257, 0.998], ["Ga", 0.9964, 0.0117, 0.9997], ["Ga", 0.1667, 0.3501, 0.0002], ["Ga", 0.3196, 0.6495, 0.001], ["Ga", 0.3305, 0.1728, 0.0015], ["Ga", 0.5063, 0.4995, 0.0071], ["Ga", 0.6698, 0.8333, 0.0019], ["Ga", 0.5007, 0.9946, 0.9978], ["Ga", 0.6757, 0.3364, 0.9995], ["Ga", 0.8315, 0.6635, 0.9967], ["Ga", 0.8341, 0.1747, 0.9996], ["N", 0.1754, 0.6793, 0.0167], ["N", 0.33, 0.9988, 0.01], ["N", 0.1644, 0.1756, 0.0137], ["N", 0.3427, 0.4982, 0.0161], ["N", 0.4945, 0.8241, 0.0118], ["N", 0.5089, 0.3333, 0.014], ["N", 0.6713, 0.666, 0.0149], ["N", 0.8289, 0.007, 0.0149], ["N", 0.661, 0.1649, 0.0129], ["N", 0.8408, 0.5017, 0.0119], ["N", 0.9942, 0.8378, 0.0111], ["N", 0.996, 0.3343, 0.0152], ["Ga", 0.167, 0.6679, 0.0566], ["Ga", 0.3323, 0.9978, 0.0539], ["Ga", 0.1651, 0.168, 0.0551], ["Ga", 0.333, 0.4997, 0.057], ["Ga", 0.4985, 0.8317, 0.0545], ["Ga", 0.5018, 0.3322, 0.0563], ["Ga", 0.6692, 0.668, 0.0563], ["Ga", 0.8334, 0.0022, 0.0557], ["Ga", 0.6662, 0.1664, 0.0548], ["Ga", 0.8352, 0.5005, 0.0541], ["Ga", 0.9989, 0.8336, 0.054], ["Ga", 0.999, 0.3334, 0.0557], ["N", 0.0, 0.5, 0.0691], ["N", 0.1667, 0.8333, 0.0691], ["N", 0.0, 0.0, 0.0691], ["N", 0.1667, 0.3333, 0.0691], ["N", 0.3333, 0.6667, 0.0691], ["N", 0.3333, 0.1667, 0.0691], ["N", 0.5, 0.5, 0.0691], ["N", 0.6667, 0.8333, 0.0691], ["N", 0.5, 0.0, 0.0691], ["N", 0.6667, 0.3333, 0.0691], ["N", 0.8333, 0.6667, 0.0691], ["N", 0.8333, 0.1667, 0.0691], ["Ga", 0.0, 0.5, 0.1109], ["Ga", 0.1667, 0.8333, 0.1109], ["Ga", 0.0, 0.0, 0.1109], ["Ga", 0.1667, 0.3333, 0.1109], ["Ga", 0.3333, 0.6667, 0.1109], ["Ga", 0.3333, 0.1667, 0.1109], ["Ga", 0.5, 0.5, 0.1109], ["Ga", 0.6667, 0.8333, 0.1109], ["Ga", 0.5, 0.0, 0.1109], ["Ga", 0.6667, 0.3333, 0.1109], ["Ga", 0.8333, 0.6667, 0.1109], ["Ga", 0.8333, 0.1667, 0.1109], ["N", 0.1667, 0.6667, 0.1245], ["N", 0.3333, 1.0, 0.1245], ["N", 0.1667, 0.1667, 0.1245], ["N", 0.3333, 0.5, 0.1245], ["N", 0.5, 0.8333, 0.1245], ["N", 0.5, 0.3333, 0.1245], ["N", 0.6667, 0.6667, 0.1245], ["N", 0.8333, 1.0, 0.1245], ["N", 0.6667, 0.1667, 0.1245], ["N", 0.8333, 0.5, 0.1245], ["N", 0.0, 0.8333, 0.1245], ["N", 1.0, 0.3333, 0.1245], ["Ga", 0.1667, 0.6667, 0.1663], ["Ga", 0.3333, 1.0, 0.1663], ["Ga", 0.1667, 0.1667, 0.1663], ["Ga", 0.3333, 0.5, 0.1663], ["Ga", 0.5, 0.8333, 0.1663], ["Ga", 0.5, 0.3333, 0.1663], ["Ga", 0.6667, 0.6667, 0.1663], ["Ga", 0.8333, 1.0, 0.1663], ["Ga", 0.6667, 0.1667, 0.1663], ["Ga", 0.8333, 0.5, 0.1663], ["Ga", 0.0, 0.8333, 0.1663], ["Ga", 1.0, 0.3333, 0.1663], ["N", 0.0, 0.5, 0.18], ["N", 0.1667, 0.8333, 0.18], ["N", 0.0, 0.0, 0.18], ["N", 0.1667, 0.3333, 0.18], ["N", 0.3333, 0.6667, 0.18], ["N", 0.3333, 0.1667, 0.18], ["N", 0.5, 0.5, 0.18], ["N", 0.6667, 0.8333, 0.18], ["N", 0.5, 0.0, 0.18], ["N", 0.6667, 0.3333, 0.18], ["N", 0.8333, 0.6667, 0.18], ["N", 0.8333, 0.1667, 0.18], ["Ga", 0.0, 0.5, 0.2217], ["Ga", 0.1667, 0.8333, 0.2217], ["Ga", 0.0, 0.0, 0.2217], ["Ga", 0.1667, 0.3333, 0.2217], ["Ga", 0.3333, 0.6667, 0.2217], ["Ga", 0.3333, 0.1667, 0.2217], ["Ga", 0.5, 0.5, 0.2217], ["Ga", 0.6667, 0.8333, 0.2217], ["Ga", 0.5, 0.0, 0.2217], ["Ga", 0.6667, 0.3333, 0.2217], ["Ga", 0.8333, 0.6667, 0.2217], ["Ga", 0.8333, 0.1667, 0.2217], ["N", 0.1667, 0.6667, 0.2354], ["N", 0.3333, 1.0, 0.2354], ["N", 0.1667, 0.1667, 0.2354], ["N", 0.3333, 0.5, 0.2354], ["N", 0.5, 0.8333, 0.2354], ["N", 0.5, 0.3333, 0.2354], ["N", 0.6667, 0.6667, 0.2354], ["N", 0.8333, 1.0, 0.2354], ["N", 0.6667, 0.1667, 0.2354], ["N", 0.8333, 0.5, 0.2354], ["N", 0.0, 0.8333, 0.2354], ["N", 1.0, 0.3333, 0.2354], ["H", 0.3333, 1.0, 0.2572], ["H", 0.1667, 0.1667, 0.2572], ["H", 0.3333, 0.5, 0.2572], ["H", 0.5, 0.8333, 0.2572], ["H", 0.6667, 0.6667, 0.2572], ["H", 0.6667, 0.1667, 0.2572], ["H", 0.8333, 0.5, 0.2572], ["H", 0.0, 0.8333, 0.2572], ["H", 1.0, 0.3333, 0.2572], ["O", 0.3541, 0.6867, 0.8256], ["O", 0.7955, 0.744, 0.6619], ["Si", 0.8206, 0.9009, 0.6544], ["O", 0.8787, 0.9894, 0.8337], ["Si", 0.0643, 0.6338, 0.9375], ["Si", 0.0867, 0.3616, 0.837], ["O", 0.7505, 0.9991, 0.928], ["O", 0.0383, 0.3704, 0.751], ["O", 0.161, 0.0092, 0.7298], ["O", 0.1316, 0.4525, 0.6854], ["Si", 0.005, 0.462, 0.6689], ["Si", 0.3446, 0.6686, 0.9154], ["O", 0.6582, 0.0581, 0.6928], ["Si", 0.0529, 0.8828, 0.9218], ["Zr", 0.1342, 0.3041, 0.7158], ["O", 0.9256, 0.744, 0.8697], ["Si", 0.2828, 0.7688, 0.7482], ["O", 0.0473, 0.6667, 0.9706], ["O", 0.9216, 0.2539, 0.8409], ["Si", 0.8122, 0.3254, 0.9386], ["O", 0.1973, 0.7978, 0.7239], ["O", 0.0426, 0.6198, 0.6772], ["Si", 0.0461, 0.7434, 0.6587], ["O", 0.4184, 0.2856, 0.8519], ["O", 0.7715, 0.6212, 0.9592], ["Zr", 0.8046, 0.5004, 0.8111], ["O", 0.1379, 0.0498, 0.7847], ["O", 0.154, 0.1929, 0.6842], ["O", 0.7486, 0.5265, 0.904], ["Si", 0.0719, 0.4785, 0.7771], ["Si", 0.5592, 0.3857, 0.6574], ["O", 0.5658, 0.1556, 0.8631], ["O", 0.6741, 0.3036, 0.8173], ["Zr", 0.3058, 0.1348, 0.932], ["O", 0.5922, 0.7319, 0.7991], ["O", 0.2251, 0.6842, 0.9314], ["O", 0.9181, 0.454, 0.785], ["Si", 0.4024, 0.4414, 0.9101], ["O", 0.4325, 0.4969, 0.8251], ["O", 0.1235, 0.427, 0.8051], ["O", 0.8779, 0.5075, 0.8528], ["Si", 0.5832, 0.9373, 0.9323], ["O", 0.6552, 0.4909, 0.6826], ["Si", 0.2462, 0.2186, 0.6558], ["O", 0.8856, 0.1308, 0.7909], ["O", 0.1466, 0.4953, 0.858], ["O", 0.73, 0.9884, 0.7406], ["O", 0.3798, 0.9084, 0.7659], ["O", 0.828, 0.9578, 0.6864], ["O", 0.2344, 0.3319, 0.6358], ["O", 0.8317, 0.8272, 0.7733], ["O", 0.7236, 0.8283, 0.9659], ["O", 0.6287, 0.1525, 0.7652], ["O", 0.9458, 0.6818, 0.6318], ["Zr", 0.2242, 0.1531, 0.8631], ["Si", 0.8367, 0.104, 0.8243], ["Si", 0.5861, 0.1449, 0.8965], ["O", 0.4072, 0.29, 0.669], ["O", 0.3227, 0.0085, 0.6861], ["O", 0.7432, 0.2476, 0.9089], ["Zr", 0.9653, 0.9249, 0.8038], ["O", 0.9619, 0.9833, 0.6365], ["Si", 0.5936, 0.1481, 0.8296], ["O", 0.386, 0.7209, 0.7331], ["O", 0.8172, 0.1565, 0.6354], ["O", 0.2157, 0.2499, 0.7475], ["O", 0.6314, 0.3147, 0.6389], ["O", 0.5382, 0.9954, 0.9596], ["Si", 0.1847, 0.9185, 0.7066], ["O", 0.1721, 0.6421, 0.7686], ["O", 0.9047, 0.8763, 0.9236], ["Si", 0.8077, 0.5765, 0.8717], ["O", 0.1254, 0.9622, 0.8423], ["O", 0.3405, 0.6296, 0.6377], ["O", 0.5654, 0.5191, 0.6385], ["O", 0.84, 0.2453, 0.9634], ["Si", 0.2299, 0.1186, 0.7562], ["O", 0.474, 0.5138, 0.8805], ["Zr", 0.3435, 0.6249, 0.6784], ["O", 0.1557, 0.2653, 0.8459], ["Zr", 0.8201, 0.1837, 0.757], ["O", 0.85, 0.3515, 0.6796], ["O", 0.696, 0.5631, 0.7871], ["O", 0.6795, 0.8646, 0.6371], ["Zr", 0.7007, 0.183, 0.6604], ["O", 0.5389, 0.9852, 0.9034], ["O", 0.9738, 0.0623, 0.9633], ["Si", 0.5001, 0.4554, 0.8508], ["O", 0.0301, 0.7289, 0.9166], ["O", 0.2495, 0.1017, 0.6349], ["O", 0.914, 0.1855, 0.7157], ["O", 0.1581, 0.9455, 0.95], ["O", 0.5239, 0.4638, 0.933], ["O", 0.4801, 0.1795, 0.9134], ["Si", 0.678, 0.691, 0.7755], ["O", 0.5393, 0.6615, 0.6835], ["Si", 0.4311, 0.6203, 0.8069], ["Si", 0.3539, 0.9256, 0.661], ["O", 0.3139, 0.511, 0.9208], ["O", 0.1703, 0.7466, 0.8507], ["O", 0.6747, 0.0591, 0.8273], ["O", 0.9672, 0.7394, 0.8156], ["O", 0.3593, 0.5554, 0.7759], ["O", 0.4919, 0.7675, 0.9311], ["O", 0.3745, 0.8139, 0.6784], ["O", 0.0217, 0.4553, 0.6352], ["O", 0.6946, 0.3673, 0.9525], ["Si", 0.4663, 0.0718, 0.7752], ["O", 0.1792, 0.5018, 0.977], ["O", 0.5859, 0.6494, 0.746], ["O", 0.6718, 0.5369, 0.8496], ["O", 0.9544, 0.4709, 0.9313], ["O", 0.2904, 0.275, 0.9044], ["O", 0.3413, 0.2422, 0.9658], ["Si", 0.7754, 0.0325, 0.708], ["O", 0.2055, 0.8337, 0.6411], ["O", 0.4541, 0.0662, 0.8102], ["O", 0.1541, 0.007, 0.899], ["O", 0.388, 0.1502, 0.7618], ["O", 0.0572, 0.851, 0.6835], ["O", 0.3342, 0.4866, 0.7184], ["Si", 0.4207, 0.5983, 0.7434], ["Si", 0.255, 0.6611, 0.8534], ["Si", 0.8403, 0.9442, 0.9455], ["O", 0.485, 0.0214, 0.6398], ["Si", 0.6437, 0.6225, 0.6694], ["O", 0.3487, 0.7091, 0.8821], ["Si", 0.6865, 0.5031, 0.9365], ["Si", 0.0527, 0.7912, 0.8462]]}, "definitions": "The barrier for holes is the channel's valence edge less the insulator's, and that for electrons is the insulator's conduction edge less the channel's. By our own rule, the glass's valence edge passes over one filled level for every 20 anions, which in oxides usually puts it 0.2 to 0.7 eV under the highest, and with nitrogen can put it further. Its conduction edge passes over up to as many empty levels that are spread over fewer than ten atoms.", "run_times": ["r²SCAN and HSE06 on the channel's crystal (4 atoms): 11 s on 16 vCPUs (Intel Xeon).", "melt, quench and vibrations of the glass with PET-MAD, 6 runs (105 atoms): 2,096 to 2,919 s each on 4 vCPUs (AMD EPYC).", "r²SCAN relaxation of the glass in the DFT code, 6 runs (105 atoms): 147 to 298 s each on 16 vCPUs (AMD EPYC, Intel Xeon).", "levels of the glass in the DFT code, once with HSE06 and twice with dielectric-dependent PBE0, 6 runs (105 atoms): 172 to 448 s each on 16 vCPUs (AMD EPYC, Intel Xeon).", "melt and quench of the insulator on the channel with PET-MAD, 10 runs (297 atoms): 1,049 to 2,333 s each on 16 vCPUs (AMD EPYC, Intel Xeon).", "r²SCAN relaxation of the stack in the DFT code, 10 runs (387 atoms): 386 to 606 s each on 16 vCPUs (AMD EPYC, Intel Xeon)."]}